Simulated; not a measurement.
{"formula": "HfPN3", "space_group": "C2/c", "property": "electronic permittivity and Born charges", "method": {"name": "HSE06 perturbation theory, with the ions held, on the structure from r²SCAN", "program": "dft", "known_error": "In our tests of HSE06 on 19 crystals without moments, the electronic permittivity was typically 2% from the measured one, and at worst 35% too low."}, "notes": ["The indices and the reflectance, at normal incidence, hold well below the gap and above the vibrations, and the polarisability is by Clausius and Mossotti's relation. A single permittivity is a mean over directions, and the single index and the reflectance follow from the mean electronic permittivity. The principal indices are listed lowest first, and the birefringence is their spread.", "Tensors have x along a and y in the plane of a and b, and a Born tensor is that of the atom at its site's listed position, with a row for each direction of the field. An element's sites are numbered in the structure's order.", "The structure's stability wasn't tested in HSE06.", "The values leave out spin–orbit coupling.", "The remaining notes are on the crystal's structure and ground state.", "The gap in r²SCAN is typically 20 to 30% too narrow, by our tests."], "caution": "The crystal's structure or ground state is in some doubt; see the notes after the results.", "structure": {"cell": {"a": 9.774, "b": 8.764, "c": 5.234, "beta": 105.22}, "sites": [["Hf", "4e", 0, 0.1021, 0.25], ["Hf", "4e", 0, 0.6748, 0.25], ["P", "8f", 0.2095, 0.4068, 0.2553], ["N", "8f", 0.1202, 0.1048, 0.6546], ["N", "8f", 0.1282, 0.2561, 0.1327], ["N", "8f", 0.1428, 0.4677, 0.5044]], "relaxed_in": "r²SCAN", "starting_structure": "a guess, made by putting other elements into another crystal's structure, and relaxing or resizing it with learned potentials"}, "values": {"electronic_permittivity": 5.84, "refractive_index": 2.42, "principal_refractive_indices": [2.368, 2.379, 2.503], "birefringence": 0.135, "reflectance_below_the_gap": 0.172, "electronic_polarisability_Å3_per_formula_unit": 7.97, "electronic_permittivity_tensor": [[5.71, 0, 0.24], [0, 5.66, 0], [0.24, 0, 6.16]], "born_charges_e": [{"site": "Hf1", "mean": 5.33, "tensor": [[4.77, 0, -0.08], [0, 5.49, 0], [-0.68, 0, 5.73]]}, {"site": "Hf2", "mean": 4.69, "tensor": [[4.09, 0, 0.09], [0, 4.52, 0], [0.47, 0, 5.45]]}, {"site": "P", "mean": 4.18, "tensor": [[4.86, 0.41, 0.5], [-0.13, 3.5, 0.53], [0.61, 0.46, 4.18]]}, {"site": "N1", "mean": -3.27, "tensor": [[-3.84, -0.01, -0.72], [0.1, -2.83, 0.23], [-0.55, -0.06, -3.14]]}, {"site": "N2", "mean": -3.05, "tensor": [[-2.8, -1.12, -0.22], [-1.15, -3.15, 0.15], [-0.35, 0.3, -3.21]]}, {"site": "N3", "mean": -2.86, "tensor": [[-2.65, 0.29, 0.43], [0.07, -2.51, -0.39], [0.4, -0.41, -3.42]]}]}, "ground_state": {"method": "r²SCAN", "program": "dft", "energy_above_hull_meV_per_atom": 0, "magnetic_order": "none"}, "notes_on_the_results": {"notes": ["The remaining notes are on the crystal's structure and ground state.", "Started from a learned potential's guess instead, DFT relaxes the crystal into another form, with space group C2/c and 11.52 Å³ per atom, which is 8 meV per atom lower, and which the energy above the hull doesn't count."]}, "run_times": {"this_property": ["HSE06 single point (20 atoms, 12 k-points): 14 s on 16 vCPUs (Intel Xeon).", "HSE06 DFPT permittivity and Born charges with their ground state (20 atoms, 12 k-points, further k-points of its own for the field's response): 2.5 min on 16 vCPUs (Intel Xeon).", "Together these used 44 vCPU-minutes."]}}